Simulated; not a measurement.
{"formula": "Ba2InO", "space_group": "Cmcm", "property": "optical response and colour of a metal", "method": {"name": "r²SCAN+rVV10", "program": "dft", "known_error": "In our tests on 21 metals, its reflectance near 633 nm missed the measured one by 4 percentage points in the median, but by 19 to 28 in copper, TiN and AuAl₂, and in an earlier test by 38 in VN."}, "notes": ["The spectrum is that of independent particles, without local fields or spin–orbit coupling. The free electrons' damping isn't calculated, but taken as 0.1 eV. The transitions between bands are smeared by 0.1 eV, and their lifetimes, which would smooth peaks and dips, are left out.", "A reflectance is a flat surface's at normal incidence, and the colour is that of its mirror reflection in daylight. They and ε are means over polarisations. The film is free-standing and has that mean ε, and the sunlight is AM1.5G. The sphere is far smaller than the wavelength, and a value for a range is a mean over photon energy.", "The lowest plasmon is taken as the first energy at which ε₁ rises through zero with an ε₂ under 2, or under 5 if that zero is sharp. The strongest peak of energy loss can lie far higher. Over 8 eV ε₁ often grazes zero, so the plasmon can be many eV wide, and another zero could have counted. Its energy hasn't been tested against measurement."], "structure": {"cell": {"a": 4.02, "b": 21.277, "c": 5.376}, "sites": [["Ba", "4c", 0, 0.1053, 0.25], ["Ba", "4c", 0, 0.2891, 0.25], ["In", "4c", 0, 0.4596, 0.25], ["O", "4c", 0, 0.7093, 0.25]], "relaxed_in": "r²SCAN+rVV10", "starting_structure": "a calculated one from the Alexandria database"}, "values": {"unscreened_plasma_energy_of_free_electrons_eV": 2.54, "least_unscreened_plasma_energy_over_polarisations_eV": 0.89, "polarisation_of_plasmon_and_onset": "along a", "lowest_plasmon_eV": 9.0, "interband_onset_eV": null, "reflectance_percent": {"450 nm": 43, "550 nm": 49, "633 nm": 50, "650 nm": 49}, "permittivity_at_633_nm": {"ε1": 1.9, "ε2": 16}, "interband_ε2": {"0.5 eV": 17, "0.75 eV": 9.4, "1 eV": 8.7, "1.25 eV": 11, "1.5 eV": 14, "2 eV": 16, "3 eV": 4.6, "5 eV": 5.6}, "colour_CIELAB": {"L*": 75, "a*": -2, "b*": 7, "C*": 7}, "sunlight_absorbed_by_an_opaque_piece_percent": 53, "daylight_through_a_10_nm_film_percent": 34, "width_of_hyperbolic_range_eV": 0.25, "absorption_of_a_small_sphere_in_water_um2_per_um3": {"400 to 700 nm": 29, "700 to 1350 nm": 7.6}, "mean_interband_ε2_from_800_to_2500_nm": 11}, "ground_state": {"method": "r²SCAN+rVV10", "program": "dft", "energy_above_hull_meV_per_atom": 96, "magnetic_order": "none"}, "notes_on_the_results": {"notes": ["The free electrons' plasma energy is 2.54 eV (4.0 along a, 0.9 along b and 1.5 along c). The plasmon is given for light polarised along a, where the crystal conducts best. That polarisation's ε₁ first rises through zero at 2.85 eV, but with an ε₂ of 2.8 that is too damped to count as a plasmon. With such a loss a zero counts only if its width is under a fifth of its energy, and this one's width is 1.26 eV. The lowest zero that is sharp, or has little loss, is the plasmon at 9.00 eV. By axis, the lowest plasmons are: none under 8 eV (a zero at 2.85 eV is too damped) along a, 6.24 eV (a zero at 0.13 eV is too damped) along b and none under 8 eV (a zero at 0.29 eV is too damped) along c.", "Up to 8 eV, the mean ε₂ of the transitions between bands has local peaks of 16 at 1.9 eV and 5.7 at 4.9 eV. For light polarised along a, the ε₂ of the transitions between bands is already over 1 at 0.3 eV, the lowest energy that is looked at, so no onset is given. A clear window, in which it stays under 1 just above the plasmon, is looked for only where the plasmon lies under 5 eV.", "At 633 nm, by axis, ε is −2.7 + 7.1i along a, 7.5 + 18i along b and 0.90 + 23i along c. Depending on the polarisation, it reflects 47% along a, 47% along b and 55% along c, a contrast of 9 points by the unrounded values.", "Between 0.5 and 5 eV, a small sphere of it in water absorbs with its most prominent peak at 3.58 eV, where its cross-section for each volume is 68 μm² per μm³ and ε is −2.7 + 2.7i for the polarisation that absorbs most. The sphere's plasmon needs ε₁ near −3.5 and a small ε₂.", "From 0.73 eV to 0.98 eV the crystal is hyperbolic: ε₁ is negative for one polarisation and positive for another, and in both larger in size than ε₂. The loss matters least at 0.90 eV, where ε is −13 + 9.1i along a, 9.3 + 6.7i along b and 14 + 9.7i along c. Its lower end is set by the positive ε₁, and just beyond it ε is 8.2 + 8.4i along b. Its upper end is set by the negative ε₁, and just beyond it ε is −9.0 + 9.1i along a."]}, "run_times": {"this_property": ["r²SCAN+rVV10 single point with independent-particle optics (8 atoms, 336 k-points, 83 empty bands): 50 min on 4 vCPUs (AMD EPYC)."]}}